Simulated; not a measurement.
{"formula": "NaPd2PtSi2", "space_group": "Imm2", "property": "plasma frequency and Fermi velocity", "method": {"name": "r²SCAN", "program": "The DFT code and BoltzTraP2 26.3.1", "known_error": "In our tests on 28 metals, its plasma frequencies missed the measured ones by 13% in the median and were mostly too high, most of all in the magnets Fe and FeSn, at 1.7 and 2.6 times the measured."}, "notes": ["BoltzTraP2 interpolated the bands from 476 irreducible k-points. The sums over the Fermi surface are at 300 K, without spin–orbit coupling. The plasma frequency is Drude's, unscreened. All electrons are taken to have one mean free path λ, which isn't calculated. Correlations that make electrons heavier are left out."], "structure": {"cell": {"a": 7.039, "b": 9.702, "c": 5.744}, "sites": [["Na", "2a", 0, 0, 0], ["Na", "2b", 0, 0.5, 0.4377], ["Pd", "8e", 0.2018, 0.2512, 0.2067], ["Pt", "4c", 0.2856, 0, 0.4506], ["Si", "4d", 0, 0.1494, 0.5068], ["Si", "4d", 0, 0.3074, 0.8805]], "relaxed_in": "r²SCAN", "starting_structure": "a calculated one, made by putting other elements into a structure from the Materials Project or the Crystallography Open Database and relaxing it with the learned potential PET-OMat"}, "values": {"plasma_frequency_eV": 3.26, "rms_fermi_velocity_1e5_m_per_s": 5.56, "resistivity_times_mean_free_path_1e-16_ohm_m2": 26.9, "lowest_plasma_frequency_eV": 3.13, "highest_plasma_frequency_eV": 3.41, "resistivity_times_mean_free_path_along_best_axis_1e-16_ohm_m2": 25.5, "resistivity_times_mean_free_path_along_worst_axis_1e-16_ohm_m2": 28.9}, "ground_state": {"method": "r²SCAN", "program": "dft", "energy_above_hull_meV_per_atom": 0, "magnetic_order": "none"}, "notes_on_the_results": {"notes": ["The plasma frequency is 3.41 eV along c, 3.23 along a and 3.13 along b, with a root mean square of 3.26. On their own k-mesh, these sums have 0.22 states per eV and atom at the Fermi level.", "The resistivity times λ is 25.5 × 10⁻¹⁶ Ω m² along c, 26.6 along b and 28.9 along a, with a harmonic mean of 26.9."]}, "run_times": {"this_property": ["r²SCAN single point with band energies, 5 runs (12 atoms, 240 k-points): from 15 s (bands at 72 k-points) to 31 s (bands at 320 k-points) on 16 vCPUs, summing to 1.9 min.", "BoltzTraP2, band interpolation and Boltzmann transport, 3 runs (12 atoms): from 4 s (4 bands, 72 irreducible k-points) to 8 s (5 bands, 476 irreducible k-points) on 4 vCPUs (AMD EPYC), summing to 16 s.", "Together these used 32 vCPU-minutes."]}}